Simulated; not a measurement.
{"formula": "Ra2ZnBi2", "space_group": "Ibam", "property": "spin–orbit splittings at the band edges", "method": {"name": "r²SCAN with spin–orbit coupling", "program": "dft", "known_error": "In our tests on 11 semiconductors with no atom heavier than tellurium, r²SCAN's split-off energies were typically 5% under the measured ones (in Carrier and Wei, arXiv:cond-mat/0403409), while its gaps are usually too narrow, and its spin splittings have had only one test against measurement (Sakano et al., arXiv:1205.3005)."}, "notes": ["The bands, and so the gap, were made self-consistent with spin–orbit coupling, with no atom moved.", "The crystal has an inversion, which with time reversal keeps every level twofold, so no band's spins are split.", "Coordinates of k are in the reciprocal axes of the conventional cell.", "The remaining notes are on the crystal's structure and ground state.", "Nearly all the compounds of Ra from which the hull is built are copies of like elements' compounds, so a missing competing phase is likelier than usual.", "The ground state's two gaps alone don't show whether spin–orbit coupling has inverted the bands.", "Without spin–orbit coupling, the gap in r²SCAN+rVV10 of a compound of Pb, Bi or Po can be far wider than the real one, as it is in PbTe and Bi₂Te₃.", "With spin–orbit coupling a gap in r²SCAN+rVV10 is usually too narrow, unless the bands are inverted, so it needn't be nearer the real one than the gap without."], "caution": "Some of these results are doubtful; see the notes after them.", "values": {"r²SCAN_gap_without_the_coupling_eV": 0.67, "r²SCAN_gap_with_the_coupling_eV": 0.08, "valence_top_at": "Γ", "conduction_bottom_at": "near k = (0, 1, 0.24)", "valence_spin_splitting_meV": 0, "valence_spin_splitting_coefficient_α_eV_Å": 0, "conduction_spin_splitting_meV": 0, "conduction_spin_splitting_coefficient_α_eV_Å": 0}, "structure": {"cell": {"a": 7.483, "b": 14.729, "c": 7.229}, "sites": [["Ra", "8j", 0.2036, 0.3637, 0], ["Zn", "4a", 0, 0, 0.25], ["Bi", "8j", 0.2026, 0.1101, 0]], "relaxed_in": "r²SCAN+rVV10", "starting_structure": "a guess, made by putting other elements into another crystal's structure, with its cell estimated from like compounds, by learned potentials and a fit to DFT's volumes"}, "ground_state": {"method": "r²SCAN+rVV10", "program": "dft", "energy_above_hull_meV_per_atom": 0, "magnetic_order": "none"}, "notes_on_the_results": {"notes": ["In so narrow a gap the coupling may have inverted the bands, which this calculation doesn't check.", "Without the coupling, the valence edge at Γ has three levels within 13 meV. With it, the second pair of levels there lies 20 meV lower than the first, and the third 952 meV lower. The closest fit to one threefold level has a split-off energy of 942 meV. That doesn't count as a value, since without the coupling another level lies 607 meV lower, and the coupling here may be strong enough to mingle the two.", "Without the coupling, the conduction edge isn't a threefold level that lies clear of the other bands, so it gets no split-off energy."]}, "run_times": {"this_property": ["r²SCAN single point, 2 runs (10 atoms): 38 s (32 k-points) and 38 s (96 k-points) on 4 vCPUs (Intel Xeon).", "r²SCAN single point with band energies (10 atoms, 72 k-points, bands at 76 k-points): 10 s on 16 vCPUs (AMD EPYC).", "r²SCAN single point with band energies, 2 runs (10 atoms, 72 k-points): 62 s (bands at 10 k-points) and 65 s (bands at 13 k-points) on 4 vCPUs (Intel Xeon).", "r²SCAN+SOC single point with band energies (10 atoms, 36 k-points, with a search for the band edges over many further k-points): 16 min on 16 vCPUs (Intel Xeon).", "Together these used 4.6 vCPU-hours."]}}